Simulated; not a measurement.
{"fragment": "SiH2Cl", "formula": "SiH2Cl", "face": "CsCl-type RuSi(110)", "about": "Part of a network of reactions for the thermal atomic layer deposition of RuSi on itself. The slab was cut from the crystal at rev-vdW-DF2's lattice (a = 2.931 Å), and is 6.3 Å thick, with its lowest 50% of atoms held and Ru and Si outermost. In rev-vdW-DF2 it had the lowest surface energy of 8 endings of 5 low-index faces that aren't polar, each in its smallest cell, at chemical potentials midway between those of the film's equilibria with its two neighbouring solids. In rev-vdW-DF2's tests of this slab with Cl, CO and an adatom, a finer k-mesh than the energies' moved an energy of adsorption by up to 0.03 eV (1.5%), a wider cell (where the site was the same) by 0.02 eV (1.1%), and more held layers by 0.04 eV (2.2%), where the percentages are of those energies' mean size. The film is taken to be this form of the crystal, though it may grow in another, or be amorphous.", "method": "Plane-wave PAW DFT. rev-vdW-DF2 made the structures and vibrations, from starts that learned potentials proposed, and r²SCAN+rVV10, optB88-vdW and RPBE are single points on those structures. optB88-vdW is close kin to rev-vdW-DF2, so their agreement shows little, and RPBE has no dispersion, so it binds large fragments too weakly. A star marks what is adsorbed. Each fragment is alone in its cell on a clean face, where a film that grows is crowded and rough. Energies are electronic, with no zero-point energy unless they say so. The slab is Ru32Si32, with its lowest 32 atoms held, in a cell of 0.97 nm² by 22.5 Å, with a dipole correction. Its k-mesh is 2×2 shifted for structures and 3×3 for energies, which are extrapolated from a Gaussian smearing of 0.2 eV. Each energy had a search for lower electronic states. rev-vdW-DF2's also tested for a magnet, and the other methods have spin only where it found one. Free molecules and solids were relaxed in rev-vdW-DF2 too, in cells and meshes of their own, and each method has one cutoff for them and the slab. Atoms count as bonded within 1.22 times the sum of their covalent radii plus 0.1 Å, and hollows of different stacking aren't told apart. Wavenumbers are with the slab held still, so by the reduced mass the stretch of a bond to one of its atoms is too low, by up to about half where that atom is much the lighter.", "search": "The learned potential PET-MAD relaxed 40 starts, which were made by docking it at random sites. It then tried 16 changes to the lowest. Another learned potential relaxed 96 more starts. DFT relaxed 2 of the proposed structures.", "known_errors": ["Against 9 binding energies of H, O and small molecules on Ru, Rh and Ir, derived from measurements, the mean absolute error was 0.33 eV (29% of the mean size) in rev-vdW-DF2, 0.49 (43%) in r²SCAN+rVV10, 0.33 (29%) in optB88-vdW and 0.29 (25%) in RPBE. In rev-vdW-DF2, all of them were too strong. RPBE's error is mostly that of NH₃ and two alkanes, which it binds too weakly or not at all. In rev-vdW-DF2, 7 differences between them of over 0.2 eV (0.61 on average) were 25% off, and 100% had the right sign. So rev-vdW-DF2 missed our pass mark (0.2 eV and 25%, with differences under 50% off and 85% right in sign). Trends between faces are barely tested. No measured case had a halogen, a precursor or a large ligand, or was on Mo or a compound.", "A random 75 early fragments were searched again, about three times as hard and from another seed. In rev-vdW-DF2 that found a state over 0.1 eV lower (3% of a mean formation energy) in 6 of them, by at most 0.8 eV. The larger ones among them had had about 50 to 65 starts on PET-MAD, where later ones have 112."], "first_starts_that_became_something_else_on_PET-MAD": {"SiCl* + 2 H*": 2}, "formation_energy_eV": {"reaction": "SiH4(g) + HCl(g) → SiH2Cl* + 1.5 H2(g)", "rev-vdW-DF2": -2.23, "r²SCAN+rVV10": -2.38, "optB88-vdW": -2.14, "RPBE": -1.51, "range": "0.87 eV, 42% of their mean size (0.24 eV without RPBE)", "signs": "agree"}, "in_rev-vdW-DF2": {"bonded": "Si to 2 Ru; H to 1 Ru", "bonds_to_the_slab_Å": {"Si1–Ru(s)": [2.38, 2.56], "H3–Ru(s)": [1.72]}, "own_bonds_Å": {"Si1–H2": 1.49, "Si1–H3": 1.75, "Si1–Cl4": 2.1}, "bader_charge_e": 0.05, "bader_charges_e": {"Si1": 1.84, "H2": -0.63, "H3": -0.42, "Cl4": -0.74}, "work_function_eV": {"clean": 5.14, "with_it": 5.33}, "d_band_centre_of_the_bonded_atoms_when_clean_eV": -1.33, "largest_move_of_a_slab_atom_Å": 0.16, "wavenumbers_cm-1": "48 67 134 192 291 437 492 613 778 1012 1613 2122", "poses_and_their_eV_above_it_on_the_structures_mesh": [["Si to 2 Ru; H to 1 Ru", 0.0], ["Si to 1 Ru; Cl to 1 Ru", 0.22]], "structure_Å": "Si1 0.00 0.00 1.97; H2 -0.96 0.66 2.90; H3 -1.01 -1.41 1.73; Cl4 1.36 -0.91 3.28; Ru(s) 0.75 0.99 -0.07; Ru(s) -0.91 -1.38 0.01"}, "run_times": ["a search for a fragment's poses with the learned potential PET-MAD (68 atoms): 106 s on 16 vCPUs (AMD EPYC).", "relaxations with a learned potential, and not DFT (68 atoms): 11 s on one shared H100.", "rev-vdW-DF2 relaxation of a slab, 3 runs (64 to 68 atoms): 22 to 63 s each on 16 vCPUs (AMD EPYC).", "rev-vdW-DF2 single point on a slab, with a search for lower electronic states, 3 runs (64 to 68 atoms): 13 to 189 s each on 16 vCPUs (AMD EPYC).", "r²SCAN+rVV10 single point on a slab, with a search for lower electronic states, 2 runs (64 to 68 atoms): 57 to 135 s each on 16 vCPUs (AMD EPYC).", "optB88-vdW single point on a slab, with a search for lower electronic states, 2 runs (64 to 68 atoms): 25 to 39 s each on 16 vCPUs (AMD EPYC).", "RPBE single point on a slab, with a search for lower electronic states, 2 runs (64 to 68 atoms): 15 to 31 s each on 16 vCPUs (AMD EPYC).", "rev-vdW-DF2 force constants of an adsorbate by finite differences in the DFT code (68 atoms): 240 s on 16 vCPUs (AMD EPYC)."]}